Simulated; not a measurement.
{"formula": "Cu2FeSnSe4", "space_group": "I-42m", "property": "Raman spectrum", "method": {"name": "harmonic modes at Γ, from force constants by displacements in r²SCAN", "program": "The DFT code, with our own scripts for the modes and their symmetries", "known_error": "In our tests on 11 magnets with a gap, ten of them with a U, half of 62 measured Raman lines were met within 1.2%, and nine in ten within 3.8%."}, "notes": ["The magnetic order has less symmetry than the atoms, and the modes are averaged over its domains, so any splitting that it causes is left out.", "Scattering by magnons is left out.", "The values leave out spin–orbit coupling.", "The remaining notes are on the crystal's structure and ground state.", "r²SCAN can choose the wrong magnetic order, or give one to a crystal that really has none."], "caution": "The crystal's structure or ground state is in some doubt; see the notes after the results.", "structure": {"cell": {"a": 5.73, "c": 11.207}, "sites": [["Cu", "4d", 0, 0.5, 0.25], ["Fe", "2a", 0, 0, 0], ["Sn", "2b", 0, 0, 0.5], ["Se", "8i", 0.2381, 0.2381, 0.1334]], "relaxed_in": "r²SCAN", "starting_structure": "a calculated one from the Materials Project"}, "values": {"lines_allowed_by_symmetry": 14, "strongest_line_cm-1": null, "strongest_line_percent_of_area": null, "strongest_line_efficiency_1e-9_per_cm_per_sr": null, "total_efficiency_1e-9_per_cm_per_sr": null, "lines": [{"frequency_cm-1": 64, "symmetry": "E", "kinetic_energy_and_motion": "Se 39%, Cu 34%, Sn 19%"}, {"frequency_cm-1": 155, "symmetry": "E", "kinetic_energy_and_motion": "Cu 64%; stretches Cu–Se"}, {"frequency_cm-1": 162, "symmetry": "A1", "kinetic_energy_and_motion": "Se 100%"}, {"frequency_cm-1": 184, "symmetry": "E", "kinetic_energy_and_motion": "Se 54%, Cu 45%; stretches Cu–Se"}, {"frequency_cm-1": 186, "symmetry": "A1", "kinetic_energy_and_motion": "Se 100%"}, {"frequency_cm-1": 194, "symmetry": "B1", "kinetic_energy_and_motion": "Se 74%, Cu 26%; stretches Cu–Se"}, {"frequency_cm-1": 214, "symmetry": "E", "kinetic_energy_and_motion": "Se 58%, Sn 40%"}, {"frequency_cm-1": 220, "symmetry": "B2", "kinetic_energy_and_motion": "Se 63%, Sn 36%"}, {"frequency_cm-1": 222, "symmetry": "E", "kinetic_energy_and_motion": "Fe 54%, Se 45%; stretches Fe–Se"}, {"frequency_cm-1": 239, "symmetry": "B2", "kinetic_energy_and_motion": "Fe 63%, Se 32%; stretches Fe–Se"}], "other_lines_cm-1": [68, 78, 84, 143], "optical_modes_by_where_symmetry_allows_them": {"Raman": "2A1 + 2B1", "Raman and infrared": "4B2 + 6E", "neither Raman nor infrared": "A2"}}, "ground_state": {"method": "r²SCAN", "program": "dft", "energy_above_hull_meV_per_atom": 15, "magnetic_order": "antiferromagnetic"}, "notes_on_the_results": {"notes": ["Of the 14 lines, 10 are described in full.", "The lines' areas aren't calculated. The DFT code gives a magnet's only in a GGA, and in PBEsol without a U this one has no gap, or almost none.", "A separate calculation of its harmonic spectrum, by frozen waves, found no imaginary mode at its own wavevectors.", "The remaining notes are on the crystal's structure and ground state.", "Without a U, the gap in r²SCAN of a compound with moments on an open d shell can be several times too narrow."]}, "run_times": {"this_property": ["r²SCAN finite-difference Γ-point phonons with their ground state (16 atoms, 128 k-points, spin-polarised): 55 min on 16 vCPUs (Intel Xeon).", "PBEsol single point (16 atoms, 36 k-points, spin-polarised): 1.9 min on 4 vCPUs (Intel Xeon).", "Together these used 15 vCPU-hours."]}}